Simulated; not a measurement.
{"formula": "Ba5As2", "space_group": "C2/c", "property": "magnetic ground state among collinear orders", "method": {"name": "r²SCAN+rVV10", "program": "dft", "known_error": "On metals with no moment on V to Ni or in an f shell in our tests, it told rightly whether a magnet has a net moment or is an antiferromagnet in 4 of 7, gave moments to 7 of 18 that have no magnetic order, and made weak magnets' moments several times too large. Its competing phases and elements may have used any of our builds. Put on one zero, their energies agreed within 0.13 meV per atom in nine of ten, but about one magnetic run in fifty ended in another state."}, "notes": ["The moments are spins alone, and a site's is that within a sphere whose radius is about 0.4 of its atom's shortest bond.", "A label such as Ba1 counts that element's sites, in the structure's order.", "The polarisation is averaged over about 0.1 eV."], "caution": "Some of these results are doubtful; see the notes after them.", "structure": {"cell": {"a": 18.011, "b": 7.531, "c": 8.738, "beta": 97.59}, "sites": [["Ba", "4e", 0, 0.0876, 0.25], ["Ba", "8f", 0.0883, 0.3945, 0.9234], ["Ba", "8f", 0.2189, 0.0774, 0.33], ["As", "8f", 0.1061, 0.1941, 0.5893]], "relaxed_in": "r²SCAN+rVV10", "starting_structure": "a calculated one from the Alexandria database"}, "values": {"magnetic_order": "ferromagnetic", "kind_of_order_is_decided_in_this_method": false, "net_moment_μB_per_formula_unit": 1.98, "magnetisation_T": 0.079, "site_moments_μB": {"Ba1": 0.09, "Ba2": 0.14, "Ba3": 0.08}, "spin_polarisation_at_fermi_level_percent": 86, "whole_band_gap_of_the_insulating_spin_eV": 0.34, "list_of_orders": [{"order": "parallel spins", "energy_meV_per_magnetic_atom": 0}, {"order": "no moments", "energy_meV_per_magnetic_atom": 58}]}, "ground_state": {"method": "r²SCAN+rVV10", "program": "dft", "energy_above_hull_meV_per_atom": 31}, "notes_on_the_results": {"notes": ["A rougher run with slight opposed spins ended close enough in energy to parallel spins that those may not be the lowest, so the kind of order isn't decided.", "By their coarse meshes of k-points, the list's energies can be several meV off.", "DFT often gives a metal weak moments that the real one lacks, so this one's may not be real.", "This is the lowest state found from seven collinear starts. The list's distances and energies, per Ba, are from rougher runs with fewer k-points, on the structure relaxed from parallel spins. With the two compared states relaxed and with the full k-points, the best other state lies 50 meV per Ba higher. Most of the moment lies outside the spheres of the atoms that count as magnetic, so these energies aren't couplings between those atoms' spins. One rougher run, whose opposed spins are slight within the atomic spheres, ended 8.4 meV per Ba above parallel spins, and isn't counted among the other states. So parallel spins may lead by less or not at all.", "It is a half-metal, with its gap in the minority spin. The polarisation's average reaches an edge of that gap, so the polarisation isn't a half-metal's 100% in the other spin, and the crystal may only be near one."]}}